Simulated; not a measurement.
{"formula": "AgCo2Se4", "space_group": "Fd-3m", "property": "relaxed structure and formation energy", "method": {"name": "r²SCAN", "program": "dft", "known_error": "On compounds other than oxides and halides in our tests, it missed measured formation enthalpies by 0.06 eV per atom and volumes by 1.6% on average. Its competing phases and elements may have used any of our builds. Put on one zero, their energies agreed within 0.13 meV per atom in nine of ten, but about one magnetic run in fifty ended in another state."}, "notes": ["A learned potential took the relaxation's first steps, and DFT finished it. No distortion of lower symmetry was looked for, except any that an order of spins or orbitals brings, so the crystal may be unstable against one.", "The hull is built from a list of measured and predicted phases of these elements, in the same method. Most of those were relaxed by a learned potential and then loosely by DFT, which in a few left the potential's cell as it was.", "In our tests the cohesive energies of 22 transition metals missed by 0.4 eV per atom on average, and a compound carries its elements' errors in proportion.", "The states at the Fermi level are averaged over about 0.1 eV.", "The formation energy is relative to fcc Ag, ferromagnetic fcc Co (lower in r²SCAN than its usual form) and trigonal Se.", "Our list of phases has no other structure of this formula, so none was compared."], "values": {"formation_energy_eV_per_atom": -0.288, "energy_above_hull_meV_per_atom": 5, "cohesive_energy_eV_per_atom": 3.49, "band_gap_eV": 0.0, "states_at_fermi_level_per_eV_per_atom": 0.47, "unenhanced_sommerfeld_coefficient_mJ_per_K2_per_mol_of_atoms": 1.1, "density_g_per_cm3": 6.72, "volume_Å3_per_atom": 19.11, "magnetic_order": "none", "dimensions_of_bonding": 3, "is_polar": false, "nearest_neighbours_Å": {"Co–Se": 2.39, "Ag–Se": 2.53}, "neighbours": {"Ag": "4 Se at 2.53 Å [AgSe₄ tetrahedron]", "Co": "6 Se at 2.39 Å [CoSe₆ octahedron, angles 81 to 99°]", "Se": "3 Co at 2.39 Å and 1 Ag at 2.53 Å"}, "shortest_distances_of_other_pairs_Å": {"Co–Co": 3.62}, "lowest_mixture_of_other_formulas": [{"formula": "CoSe2", "space_group": "Pnnm", "share_of_atoms": 0.536, "formation_energy_eV_per_atom": -0.335, "structure_is_from": "the Materials Project"}, {"formula": "Co3Se4", "space_group": "Fd-3m", "share_of_atoms": 0.25, "formation_energy_eV_per_atom": -0.339, "structure_is_from": "the Materials Project"}, {"formula": "Ag2Se", "space_group": "P2_12_12_1", "share_of_atoms": 0.214, "formation_energy_eV_per_atom": -0.132, "structure_is_from": "the Materials Project"}], "energy_above_that_mixture_meV_per_atom": 5}, "structure": {"origin_choice": 2, "cell": {"a": 10.229}, "sites": [["Ag", "8a", 0.125, 0.125, 0.125], ["Co", "16d", 0.5, 0.5, 0.5], ["Se", "32e", 0.2678, 0.2678, 0.2678]], "relaxed_in": "r²SCAN", "before_relaxation": {"source": "a calculated one, made by putting other elements into a structure from the Materials Project or the Crystallography Open Database and relaxing it with the learned potential PET-OMat", "space_group": "Fd-3m", "origin_choice": 2, "cell": {"a": 10.306}, "sites": [["Ag", "8a", 0.125, 0.125, 0.125], ["Co", "16d", 0.5, 0.5, 0.5], ["Se", "32e", 0.2687, 0.2687, 0.2687]]}}, "notes_on_the_results": {"notes": ["Through its 4 Se, Ag shares corners with 12 Co. Through its 6 Se, Co shares edges with 6 Co, and corners with 6 Ag.", "The relaxed crystal is itself among the listed phases, one from Alexandria.", "No lower state came from starting with parallel or opposed spins."]}, "run_times": {"relaxation_and_ground_state": ["The learned potential PET-OMat, first guess at the structure, which DFT may not use (14 atoms): 8 s on 4 vCPUs (Intel Xeon).", "r²SCAN single point, 2 runs (14 atoms): 8 s (7×7×7 k-mesh) and 20 s (4×4×4 k-mesh, spin-polarised) on 4 vCPUs.", "r²SCAN relaxation (14 atoms, 5×5×5 k-mesh, 5 steps): 3 s on one H100 GPU.", "r²SCAN single point, 5 runs (14 atoms, 6×6×6 k-mesh, light settings): from 10 s to 27 s (spin-polarised) on 4 vCPUs (AMD EPYC), summing to 91 s.", "r²SCAN single point, 6 runs (spin-polarised, light settings): from 16 s (14 atoms, 6×6×6 k-mesh) to 51 s (28 atoms, 108 k-points) on 16 vCPUs (AMD EPYC), summing to 3.6 min.", "r²SCAN single point with band energies (14 atoms, 6×6×6 k-mesh, bands at 47 k-points): 15 s on 4 vCPUs (Intel Xeon 6975P-C).", "Together these used 67 vCPU-minutes and 3 s of an H100."]}}